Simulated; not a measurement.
{"formula": "Rb2Si3B2O10", "space_group": "Fdd2", "property": "electric field gradients and quadrupole couplings", "method": {"name": "r²SCAN", "program": "dft", "known_error": "In our tests on 74 crystals, 83 quadrupole couplings of various elements lay typically 10% from the measured ones, and within 25% four times in five, though small ones can be far off."}, "notes": ["The gradients are for atoms at rest. Vzz is the tensor's principal value of largest size. A coupling is the size of eQVzz/h, for the isotope's tabulated quadrupole moment Q (Stone, IAEA, INDC(NDS)-0833, 2021). A site's number counts its element's sites in the structure's order.", "The remaining notes are on the crystal's structure and ground state.", "The gap in r²SCAN is typically 20 to 30% too narrow, by our tests."], "caution": "Some of these results are doubtful; see the notes after them.", "values": {"sites": {"Rb": {"Vzz_1e21_V_per_m2": 2.34, "asymmetry": 0.77, "isotope": "87Rb", "quadrupole_coupling_size_MHz": 7.55, "highest_NQR_line_MHz": 4.13}, "Si1": {"Vzz_1e21_V_per_m2": 2.02, "asymmetry": 0.02}, "Si2": {"Vzz_1e21_V_per_m2": 1.4, "asymmetry": 0.84}, "B": {"Vzz_1e21_V_per_m2": -0.114, "asymmetry": 0.55, "Vzz_axis": "at 53° to its shortest bond (to O)", "isotope": "11B", "quadrupole_coupling_size_MHz": 0.111, "highest_NQR_line_MHz": 0.058}, "O1": {"Vzz_1e21_V_per_m2": 9.16, "asymmetry": 0.34, "isotope": "17O", "quadrupole_coupling_size_MHz": 5.67, "highest_NQR_line_MHz": 1.66}, "O2": {"Vzz_1e21_V_per_m2": 8.03, "asymmetry": 0.25, "isotope": "17O", "quadrupole_coupling_size_MHz": 4.97, "highest_NQR_line_MHz": 1.47}, "O3": {"Vzz_1e21_V_per_m2": 9.04, "asymmetry": 0.31, "isotope": "17O", "quadrupole_coupling_size_MHz": 5.6, "highest_NQR_line_MHz": 1.65}, "O4": {"Vzz_1e21_V_per_m2": 8.52, "asymmetry": 0.48, "isotope": "17O", "quadrupole_coupling_size_MHz": 5.27, "highest_NQR_line_MHz": 1.52}, "O5": {"Vzz_1e21_V_per_m2": 9.14, "asymmetry": 0.29, "isotope": "17O", "quadrupole_coupling_size_MHz": 5.66, "highest_NQR_line_MHz": 1.67}}}, "structure": {"cell": {"a": 16.408, "b": 17.732, "c": 6.085}, "sites": [["Rb", "16b", 0.0447, 0.196, 0], ["Si", "8a", 0, 0, 0.8996], ["Si", "16b", 0.0475, 0.086, 0.491], ["B", "16b", 0.0953, 0.4571, 0.7623], ["O", "16b", 0.0482, 0.417, 0.9297], ["O", "16b", 0.0571, 0.0531, 0.743], ["O", "16b", 0.0579, 0.4468, 0.5443], ["O", "16b", 0.0721, 0.1746, 0.4993], ["O", "16b", 0.104, 0.038, 0.322]], "relaxed_in": "r²SCAN", "starting_structure": "a guess, made by putting other elements into another crystal's structure, and relaxing or resizing it with learned potentials"}, "ground_state": {"method": "r²SCAN", "program": "dft", "energy_above_hull_meV_per_atom": 0, "magnetic_order": "none"}, "notes_on_the_results": {"notes": ["By Löwdin's projections, B's p orbital along the axis of Vzz holds 0.59 electrons, and the two across it 0.59 each on average. These counts move charge from anions to cations, so they compare only between sites with like neighbours, and to about 0.03 electron. In our tests an imbalance of under 0.2 electron followed the gradient poorly.", "Where the asymmetry is near 1, Vzz's sign and axis say little."]}, "run_times": {"this_property": ["r²SCAN single point with electric field gradients (34 atoms, 81 k-points): 11 s on 16 vCPUs (Intel Xeon).", "r²SCAN single point (34 atoms, 81 k-points): 23 s on 16 vCPUs (Intel Xeon).", "Together these used 9.1 vCPU-minutes."]}}